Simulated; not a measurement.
{"formula": "Ti2Cr4Zn3C3", "space_group": "C2/c", "property": "relaxed structure and formation energy", "method": {"name": "r²SCAN", "program": "dft", "known_error": "On magnetic metals in our tests, it missed measured formation enthalpies by 0.08 eV per atom and volumes by 2% on average. Its competing phases and elements may have used any of our builds. Put on one zero, their energies agreed within 0.13 meV per atom in nine of ten, but about one magnetic run in fifty ended in another state."}, "notes": ["A learned potential took the relaxation's first steps, and DFT finished it. No distortion of lower symmetry was looked for, except any that an order of spins or orbitals brings, so the crystal may be unstable against one.", "The hull is built from a list of measured and predicted phases of these elements, in the same method. Most of those were relaxed by a learned potential and then loosely by DFT, which in a few left the potential's cell as it was.", "In our tests the cohesive energies of 22 transition metals missed by 0.4 eV per atom on average, and a compound carries its elements' errors in proportion.", "The states at the Fermi level are averaged over about 0.1 eV.", "A label such as Cr1 counts that element's sites, in the structure's order.", "Our list of phases has no other structure of this formula, so none was compared.", "r²SCAN puts the magnetic metals Cr, Fe and Co too low in energy beside many of their compounds, so one that has been made can seem unstable, most of all where that element is among its competing phases. In our tests, the formation energies of CoSb, Co₂P, Zr₂Co, HfCo₂, FeGe, FeSi and Cr₃Si lay about 0.1 to 0.2 eV per atom above measured ones, but those of Pt's alloys with Cr or Fe (CrPt₃, FePt, FePt₃ and Fe₃Pt) lay about as far below.", "r²SCAN can give a metal moments that are too large, or that the real one lacks, and can choose the wrong order."], "structure": {"cell": {"a": 8.82, "b": 5.091, "c": 13.13, "beta": 103.1}, "sites": [["Ti", "8f", 0.0476, 0.081, 0.9006], ["Cr", "8f", 0.1094, 0.4125, 0.0774], ["Cr", "8f", 0.226, 0.4186, 0.4226], ["Zn", "4e", 0, 0.459, 0.25], ["Zn", "8f", 0.2291, 0.1448, 0.2509], ["C", "4c", 0.25, 0.25, 0], ["C", "8f", 0.0826, 0.2479, 0.5]], "relaxed_in": "r²SCAN", "before_relaxation": {"source": "a calculated one from the Open Quantum Materials Database", "space_group": "C2/c", "cell": {"a": 8.749, "b": 5.06, "c": 13.064, "beta": 103.26}, "sites": [["Ti", "8f", 0.0452, 0.0814, 0.8953], ["Cr", "8f", 0.109, 0.4094, 0.0761], ["Cr", "8f", 0.2279, 0.4203, 0.424], ["Zn", "4e", 0, 0.4373, 0.25], ["Zn", "8f", 0.2394, 0.1538, 0.251], ["C", "4c", 0.25, 0.25, 0], ["C", "8f", 0.0838, 0.2513, 0.5]]}}, "values": {"formation_energy_eV_per_atom": -0.286, "energy_above_hull_meV_per_atom": 85, "cohesive_energy_eV_per_atom": 4.5, "band_gap_eV": 0.0, "states_at_fermi_level_per_eV_per_atom": 0.27, "unenhanced_sommerfeld_coefficient_mJ_per_K2_per_mol_of_atoms": 0.64, "density_g_per_cm3": 6.2, "volume_Å3_per_atom": 11.96, "magnetic_order": "antiferromagnetic", "kind_of_order_is_decided_in_this_method": true, "net_moment_μB_per_formula_unit": 0.0, "dimensions_of_bonding": 3, "is_polar": false, "nearest_neighbours_Å": {"Cr–C": 1.96, "Ti–C": 2.1, "Zn–Zn": 2.57}, "neighbours": {"Ti": "3 C (2 at 2.10 and 1 at 2.14 Å), 8 Cr at 2.82 to 2.97 Å, 3 Zn (1 at 3.01 and 2 at 3.03 Å) and 1 Ti at 3.03 Å", "Cr1 and Cr2": "3 C at 1.96 to 1.99 Å, 5 Cr at 2.62 to 2.96 Å, 3 Zn at 2.65 to 2.67 Å and 4 Ti at 2.82 to 2.97 Å", "Zn1 and Zn2": "4 Zn at 2.57 to 2.58 Å, 4 Cr at 2.65 to 2.67 Å and 2 Ti at 3.01 to 3.03 Å", "C1 and C2": "4 Cr at 1.96 to 1.99 Å and 2 Ti at 2.10 to 2.14 Å [CCr₄Ti₂ octahedron, angles 82 to 97°]"}, "lowest_mixture_of_other_formulas": [{"formula": "CrZn2", "space_group": "P6_3/mmc", "share_of_atoms": 0.375, "formation_energy_eV_per_atom": -0.114, "structure_is_by_analogy": true}, {"formula": "TiC", "space_group": "Fm-3m", "share_of_atoms": 0.333, "formation_energy_eV_per_atom": -0.98, "structure_is_from": "the Materials Project"}, {"formula": "Cr3C2", "space_group": "Pnma", "share_of_atoms": 0.208, "formation_energy_eV_per_atom": -0.004, "structure_is_from": "the Materials Project"}, {"formula": "Cr", "share_of_atoms": 0.083}], "energy_above_that_mixture_meV_per_atom": 85}, "notes_on_the_results": {"notes": ["Through its 3 C, Ti shares edges with 1 Ti and 2 Cr, and corners with 1 Ti (Ti–C–Ti 180°) and 8 Cr. Through its 3 C, each Cr shares edges with 1 Ti and 2 Cr, and corners with 4 Ti and 5 Cr (Cr–C–Cr 96 to 180°). That count leaves out Zn.", "The formation energy is relative to ω-Ti (lower in r²SCAN than its usual form), antiferromagnetic bcc Cr, hcp Zn and graphite."]}, "run_times": {"relaxation_and_ground_state": ["The learned potential PET-OMat, first guess at the structure, which DFT may not use (24 atoms): 10 s on 4 vCPUs (AMD EPYC).", "r²SCAN single point (24 atoms, 36 k-points, spin-polarised): 35 s on 4 vCPUs (Intel Xeon).", "r²SCAN single point, 60 runs: from 9 s (24 atoms, 120 k-points, light settings) to 4.1 min (24 atoms, 120 k-points, spin-polarised, light settings) on 16 vCPUs, summing to 72 min.", "r²SCAN relaxation, 4 runs (spin-polarised): from 43 s (24 atoms, 160 k-points, 6 steps) to 2.2 min (24 atoms, 120 k-points, 7 steps) on 16 vCPUs, summing to 5.5 min.", "r²SCAN single point (24 atoms, 120 k-points, spin-polarised, light settings): 1.8 min on 16 vCPUs (Intel Xeon).", "r²SCAN single point with band energies (24 atoms, 300 k-points, bands at 234 k-points, spin-polarised): 2.3 min on 16 vCPUs (AMD EPYC).", "Together these used 22 vCPU-hours."]}}